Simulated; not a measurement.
{"material": "A free film of wurtzite (P6₃mc) AlN with (10-10) faces, 3 layers of cations thick, at its crystal's own lattice, bare", "series": ["A free film of wurtzite (P6₃mc) AlN with (10-10) faces, at its crystal's own lattice, bare. What changes is the thickness.", "A free film of a compound in the phase wurtzite (P6₃mc) with (10-10) faces, 3 layers of cations thick, at its crystal's own lattice, bare. What changes is the compound."], "method": "Plane-wave PAW DFT in VASP 6.6.1, with static nuclei and a 600 eV cutoff, on a neutral periodic film of Al6N6 with 14 Å of vacuum and a dipole correction. It was cut from the crystal's r²SCAN+rVV10 structure (indexed on a cell of 3.102, 3.102 and 4.970 Å at 90.0°, 90.0° and 120.0°), with a face of 3.102 × 4.970 Å at 90.0°. Energies are on a 4×2 k-mesh that is shifted off Γ. Levels are on a 4×4 one with Γ, which can miss a band's edge, and so are HSE06's energies, as differences from r²SCAN+rVV10's. One-shot HSE06 is HSE06's energy and levels on r²SCAN+rVV10's orbitals, without self-consistency. There is no vibrational energy, substrate or electrode. The learned potential PET-MAD, with an electrostatic term of ours, relaxed 231 arrangements of a face on 2 cuts of the crystal, with the inside held, and then 32 whole films. It also relaxed 2 starts made from the forms that like films take at another thickness or strain, in a smaller cell or in a like compound. With steps from PET-MAD, r²SCAN+rVV10 relaxed 2 structures, and this is the lowest that keeps the phase. The others ended -0.11 eV from it. No larger cell was searched, and no other phase unless this film or a like one fell into it. Every atom was free, with no symmetry. The other functionals' values are single points on that structure and on its crystal's. Quantum ESPRESSO's are from its version 7.5, on PseudoDojo's norm-conserving files at 90 Ry. By our own marks, a film keeps its phase if at most a twentieth of its middle layers' bonds break, as few are new, and as vectors they lie within 0.28 Å of the crystal's on average. A bond that moves by over 1.2 Å counts as broken.", "known_errors": ["r²SCAN+rVV10's bare surface energies, as means over Wulff shapes, against 17 measured on oxides, nearly all by calorimetry on powders: 28% off on average (our mark is 25%), and 7 are too large in size; the changes between them are 79% off (mark 50%), and 37 of 49 go the right way. This missed our marks. The measurements disagree too: monoclinic ZrO2 has 3.45 J/m² by its heat of solution (Radha et al., 2009), and 1.93 by that of adsorbing water (Drazin and Castro, 2015).", "r²SCAN+rVV10's shifts of the outer atoms, against 18 from diffraction on TiO2, Al2O3, MgO and ZnO: 64% off on average (our mark is 40%), and 12 are too large in size; 16 of 18 have the right sign. This missed our marks.", "The crystals' ionisation energies in HSE06, one-shot or self-consistent, against 9 from photoemission on oxides and GaN: 7% off on average (our mark is 10%), and 3 are too large in size; the changes between them are 71% off (mark 50%), and 24 of 27 go the right way. This missed our marks.", "A search with twice the effort, from another seed, found a lower form, by over 0.02 J/m², in 0 of 40 bare films that keep their phase. The largest gain was 0.00 J/m², or 0% of their mean surface energy.", "The records give the forms so found, but a film with no such start may have missed as much.", "In PBEsol, Quantum ESPRESSO's energies for each area differ from VASP's by 1.1% on average, in 82 of our bare films.", "On average over the 39 of our bare AlN films that had both, one-shot HSE06 differs from self-consistent HSE06 by 0.2% in the energy for each area, +0.12 eV (+1.9%) in the ionisation energy and +0.01 eV (+0.3%) in the gap."], "doubts": ["Some of these results are doubtful; see the notes after them."], "thickness_at_the_crystal's_density_nm": 0.81, "r²SCAN+rVV10_phase": "Of the 16 bonds that its middle has as cut, it has broken 0, and it has made 0 new. As vectors they lie 0.13 Å from the crystal's. The coordination there is 3.9. So it keeps its phase. It is only metastable, as another film that was found lies 0.11 eV a cell (19 meV per cation) lower in r²SCAN+rVV10, at the same lattice. Of the 16 bonds that that one's middle has as cut, it has broken 6, and it has made 2 new. As vectors they lie 0.70 Å from the crystal's. The coordination there is 3.9. So it has left its phase, as it was cut. Of the compound's crystals that we calculated, each turned and strained to fit, the nearest to its middle is body-centred tetragonal (P4₂/mnm), with the atoms a root-mean-square 0.14 Å off, and the next is layered hexagonal (P6₃/mmc), at 0.28 Å.", "energies": {"about": "The film's energy over that of its crystal, for the area of its two faces, so it's their mean.", "surface_energy_J_per_m2": {"r²SCAN+rVV10": 2.613, "r²SCAN": 2.424, "PBEsol": 2.333, "LDA": 2.441, "one-shot HSE06": 2.339, "HSE06": 2.333, "PBEsol in Quantum ESPRESSO": 2.368, "spread_as_percent_of_the_main_value": 11}, "the_compound's_usual_phase": "wurtzite (P6₃mc)", "the_film's_energy_over_that_phase's_crystal_meV_per_cation": {"r²SCAN+rVV10": 837.9, "r²SCAN": 777.2, "PBEsol": 748.1, "LDA": 782.7, "one-shot HSE06": 750.1, "HSE06": 748.2}}, "r²SCAN+rVV10_stress": {"about": "The film's stress beyond its crystal's, as the mean of its two faces. It's positive where a face would shrink, and x is along the cell's first axis.", "surface_stress_N_per_m": {"xx": -2.88, "yy": -1.23, "xy": 0.0}}, "r²SCAN+rVV10_polarisation": {"cations'_mean_shift_against_the_anions_along_x_y_and_the_normal_A": {"in_the_crystal": [0.0, 0.588, 0.0], "in_the_film's_middle": [0.0, 0.6, 0.0]}, "about_that_shift": "The film's is the crystal's, plus the mean change in each middle cation's offset from the centre of the 5 anions that are its nearest in the unstrained crystal.", "that_shift_in_the_middle_along_the_crystal's_as_percent_of_it": 102}, "levels_eV": {"the_top's_vacuum_over_the_bottom's": {"r²SCAN+rVV10": 0.01, "r²SCAN": 0.01, "PBEsol": 0.01, "LDA": 0.01, "HSE06": 0.01}, "about_the_edges": "Against the vacuum beside each face. The film's own edges are its last filled and first empty levels, wherever in the film they lie. The crystal's edges are those of the bulk, placed by the mean potential at the middle layers' cations, so they leave out surface states and confinement.", "the_film's_own_edges": {"r²SCAN+rVV10": {"top": {"ionisation_energy": 5.88, "electron_affinity": 2.82}, "bottom": {"ionisation_energy": 5.87, "electron_affinity": 2.81}, "gap": 3.06}, "one-shot HSE06": {"top": {"ionisation_energy": 6.49, "electron_affinity": 2.67}, "bottom": {"ionisation_energy": 6.48, "electron_affinity": 2.66}, "gap": 3.82}, "HSE06": {"top": {"ionisation_energy": 6.37, "electron_affinity": 2.55}, "bottom": {"ionisation_energy": 6.36, "electron_affinity": 2.54}, "gap": 3.81}}, "the_crystal's_edges": {"r²SCAN+rVV10": {"top": {"ionisation_energy": 6.33, "electron_affinity": 1.41}, "bottom": {"ionisation_energy": 6.32, "electron_affinity": 1.4}, "gap": 4.92}, "one-shot HSE06": {"top": {"ionisation_energy": 6.89, "electron_affinity": 1.3}, "bottom": {"ionisation_energy": 6.88, "electron_affinity": 1.29}, "gap": 5.6}, "HSE06": {"top": {"ionisation_energy": 6.76, "electron_affinity": 1.12}, "bottom": {"ionisation_energy": 6.75, "electron_affinity": 1.11}, "gap": 5.64}}}, "r²SCAN+rVV10_structure": {"about": "Coordinations are Hoppe's effective ones, with their weighted bond lengths. An anion's charge is Bader's, with its hydrogens'. A face's anions are those down to 1.2 Å under its outer layer of cations.", "space_group_within_0.05_A": "Pmn2_1", "its_cut_leaves_two_like_faces": true, "the_crystal": {"coordination": 4.0, "bond_A": 1.888, "bader_charge_e": 2.42, "anions": ["2 N on 4 cations at 1.89 Å, -2.42 e"]}, "layers_of_cations_from_the_top": {"coordination": [3.4, 3.9, 3.4], "bond_A": [1.838, 1.886, 1.838], "bader_charge_e": [2.38, 2.41, 2.38]}, "spacings_between_them_A": [2.601, 2.601], "their_changes_from_the_crystal's_percent": [-3.2, -3.2], "each_face's_anions_and_any_foreign_ones_inside": {"top": ["1 N on 3 cations at 1.80 Å, -2.33 e", "1 N on 4 cations at 1.88 Å, -2.43 e"], "bottom": ["1 N on 3 cations at 1.80 Å, -2.33 e", "1 N on 4 cations at 1.88 Å, -2.43 e"]}, "cell_A": [[3.102, 0.0, 0.0], [0.0, 4.97, 0.0], [0.0, 0.0, 20.2]], "fractional_positions": {"N": "0.5006 0.8750 0.6527; 0.0005 0.3739 0.6110; 0.0005 0.8789 0.5221; 0.5005 0.3789 0.4779; 0.5005 0.8739 0.3890; 0.0005 0.3749 0.3473", "Al": "0.5006 0.5231 0.6422; 0.0006 0.9930 0.6153; 0.0005 0.4987 0.5193; 0.5006 0.9987 0.4807; 0.5006 0.4931 0.3846; 0.0005 0.0230 0.3578"}}, "notes_on_the_results": {"doubts": ["No barrier towards the lower film was calculated, so this one may only rest on a shoulder on the way there."]}, "run_times": ["a search of the faces with the learned potential PET-MAD, 3 runs (12 atoms): 86 to 155 s each on 16 vCPUs (Intel Xeon).", "relaxations with the learned potential PET-MAD, 2 runs (12 atoms): 18 to 28 s each on 8 vCPUs (AMD EPYC).", "a film's PBEsol single point in Quantum ESPRESSO (12 atoms): 59 s on 8 vCPUs (AMD EPYC).", "a crystal's PBEsol single point in Quantum ESPRESSO (4 atoms): 20 s on 8 vCPUs (AMD EPYC)."]}